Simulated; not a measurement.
{"material": "amorphous Zr₀.₇Nb₀.₃O₁.₃₁N₀.₅₆ on 4H-SiC", "family": "amorphous insulators on GaN and silicon carbide", "design": {"channel": "4H-SiC", "host": "Zr", "guest": "Nb", "share": 0.3, "nitrogen": 0.3}, "what": "one periodic stack of amorphous Zr₀.₇Nb₀.₃O₁.₃₁N₀.₅₆ and 4H-SiC(0001), with two interfaces", "formula": "Nb10Zr24C120H24N22O52Si120", "method": "Quenched from the melt with the learned potential PET-MAD, and partly relaxed in r²SCAN with the channel's inner planes held. The barriers use this stack's line-up, HSE06 edges for the channel, and dielectric-dependent PBE0 edges for the vibrating glass. The channel is two mirrored halves, whose backs are capped with hydrogen and face each other across a gap.", "check_against_measurements": {"summary": "Barriers for holes were compared with 18 photoemission values from three groups, mostly of simple oxides on GaN. A change of insulator within one group's values was 0.63 eV off, against 1.03 eV for predicting no change, but among the metal oxides alone it was hardly better than predicting no change. Barriers for electrons failed the same check (1.6 eV off, no better than no change), and oxynitrides, the interface's own dipole and the other properties are unchecked.", "properties": {"barrier for holes": {"bar": "missed, with an error in a change of 0.63 eV, where 0.5 was allowed and predicting no change gives 1.03", "least_change_taken_as_resolved": "0.65 eV"}}, "failed": {"barrier for electrons": "an error in a change of 1.63 eV, against a bar of 0.50 and 1.60 for predicting no change"}}, "known_limit": "Against 12 measured cases on GaN and SiC, ten of this method's conduction edges were within about 0.8 eV, as often high as low. MgO's was about 3 eV too low, and that of an oxide of Al and Ti 1.5 eV too high. So a change in the barrier for electrons between insulators was no better than predicting none.", "caveats": ["By our own rule, a cell is partly crystallised if its cations' strongest Bragg peak is over half a perfect crystal's. Glassy ones have 0.15 to 0.4 of it, and some lie between.", "The hybrid's gaps of these glasses can miss those of real films by about 2 eV either way. Silica's is 9.9 eV against a measured 8.9 (Afanas'ev and Stesmans, 2000), and MgO's barriers on GaN are 2.3 eV for holes and 0.1 for electrons, against a measured 1.2 and 2.8 (Supardan and colleagues, 2019)."], "quench_ps": 13.8, "partly_crystallised": false, "strongest_bragg_peak_of_the_cations": 0.294, "barriers_ev": {"electrons": -0.892, "holes": 1.173}, "r2scan_gap_at_one_k_point_ev": 1.715, "largest_force_left_ev_angstrom": 0.041, "structure_from_learned_potential": {"lattice_angstrom": [[9.228, 5.328, 0.0], [-9.228, 5.328, 0.0], [0.0, 0.0, 43.694]], "sites_fractional": [["Si", 0.9982, 0.5023, 0.6281], ["Si", 0.1676, 0.8443, 0.6284], ["Si", 0.9975, 0.0033, 0.6301], ["Si", 0.1651, 0.3368, 0.6278], ["Si", 0.3292, 0.6696, 0.628], ["Si", 0.3323, 0.1718, 0.6267], ["Si", 0.4981, 0.5082, 0.6256], ["Si", 0.6651, 0.8391, 0.6275], ["Si", 0.4965, 0.0036, 0.6265], ["Si", 0.6668, 0.3374, 0.6271], ["Si", 0.8327, 0.6726, 0.6271], ["Si", 0.828, 0.1698, 0.6293], ["C", 0.1642, 0.6719, 0.6138], ["C", 0.3328, 0.0057, 0.6124], ["C", 0.1637, 0.169, 0.6137], ["C", 0.3302, 0.5038, 0.6125], ["C", 0.4974, 0.8354, 0.6133], ["C", 0.5002, 0.3394, 0.6128], ["C", 0.6662, 0.6729, 0.6128], ["C", 0.8324, 0.0052, 0.6141], ["C", 0.6647, 0.1702, 0.6128], ["C", 0.8328, 0.5041, 0.6132], ["C", 0.9992, 0.8389, 0.6131], ["C", 0.9967, 0.3347, 0.6139], ["Si", 0.1659, 0.6676, 0.5702], ["Si", 0.3329, 0.0008, 0.5695], ["Si", 0.1656, 0.1665, 0.5701], ["Si", 0.3325, 0.5005, 0.5695], ["Si", 0.4995, 0.8333, 0.5698], ["Si", 0.5001, 0.3341, 0.5696], ["Si", 0.6669, 0.6681, 0.5695], ["Si", 0.8336, 0.0011, 0.5704], ["Si", 0.6667, 0.1674, 0.5697], ["Si", 0.8336, 0.5008, 0.5698], ["Si", 0.0, 0.8346, 0.57], ["Si", 0.9991, 0.3332, 0.5702], ["C", 0.1667, 0.5, 0.5553], ["C", 0.3333, 0.8333, 0.5553], ["C", 0.1667, 1.0, 0.5553], ["C", 0.3333, 0.3333, 0.5553], ["C", 0.5, 0.6667, 0.5553], ["C", 0.5, 0.1667, 0.5553], ["C", 0.6667, 0.5, 0.5553], ["C", 0.8333, 0.8333, 0.5553], ["C", 0.6667, 1.0, 0.5553], ["C", 0.8333, 0.3333, 0.5553], ["C", 0.0, 0.6667, 0.5553], ["C", 0.0, 0.1667, 0.5553], ["Si", 0.1667, 0.5, 0.5119], ["Si", 0.3333, 0.8333, 0.5119], ["Si", 0.1667, 1.0, 0.5119], ["Si", 0.3333, 0.3333, 0.5119], ["Si", 0.5, 0.6667, 0.5119], ["Si", 0.5, 0.1667, 0.5119], ["Si", 0.6667, 0.5, 0.5119], ["Si", 0.8333, 0.8333, 0.5119], ["Si", 0.6667, 1.0, 0.5119], ["Si", 0.8333, 0.3333, 0.5119], ["Si", 0.0, 0.6667, 0.5119], ["Si", 0.0, 0.1667, 0.5119], ["C", 0.1667, 0.6667, 0.4975], ["C", 0.3333, 0.0, 0.4975], ["C", 0.1667, 0.1667, 0.4975], ["C", 0.3333, 0.5, 0.4975], ["C", 0.5, 0.8333, 0.4975], ["C", 0.5, 0.3333, 0.4975], ["C", 0.6667, 0.6667, 0.4975], ["C", 0.8333, 0.0, 0.4975], ["C", 0.6667, 0.1667, 0.4975], ["C", 0.8333, 0.5, 0.4975], ["C", 0.0, 0.8333, 0.4975], ["C", 0.0, 0.3333, 0.4975], ["Si", 0.1667, 0.6667, 0.4543], ["Si", 0.3333, 0.0, 0.4543], ["Si", 0.1667, 0.1667, 0.4543], ["Si", 0.3333, 0.5, 0.4543], ["Si", 0.5, 0.8333, 0.4543], ["Si", 0.5, 0.3333, 0.4543], ["Si", 0.6667, 0.6667, 0.4543], ["Si", 0.8333, 0.0, 0.4543], ["Si", 0.6667, 0.1667, 0.4543], ["Si", 0.8333, 0.5, 0.4543], ["Si", 0.0, 0.8333, 0.4543], ["Si", 0.0, 0.3333, 0.4543], ["C", 1.0, 0.5, 0.44], ["C", 0.1667, 0.8333, 0.44], ["C", 0.0, 0.0, 0.44], ["C", 0.1667, 0.3333, 0.44], ["C", 0.3333, 0.6667, 0.44], ["C", 0.3333, 0.1667, 0.44], ["C", 0.5, 0.5, 0.44], ["C", 0.6667, 0.8333, 0.44], ["C", 0.5, 1.0, 0.44], ["C", 0.6667, 0.3333, 0.44], ["C", 0.8333, 0.6667, 0.44], ["C", 0.8333, 0.1667, 0.44], ["Si", 1.0, 0.5, 0.3967], ["Si", 0.1667, 0.8333, 0.3967], ["Si", 0.0, 0.0, 0.3967], ["Si", 0.1667, 0.3333, 0.3967], ["Si", 0.3333, 0.6667, 0.3967], ["Si", 0.3333, 0.1667, 0.3967], ["Si", 0.5, 0.5, 0.3967], ["Si", 0.6667, 0.8333, 0.3967], ["Si", 0.5, 1.0, 0.3967], ["Si", 0.6667, 0.3333, 0.3967], ["Si", 0.8333, 0.6667, 0.3967], ["Si", 0.8333, 0.1667, 0.3967], ["C", 0.1667, 0.6667, 0.3823], ["C", 0.3333, 0.0, 0.3823], ["C", 0.1667, 0.1667, 0.3823], ["C", 0.3333, 0.5, 0.3823], ["C", 0.5, 0.8333, 0.3823], ["C", 0.5, 0.3333, 0.3823], ["C", 0.6667, 0.6667, 0.3823], ["C", 0.8333, 0.0, 0.3823], ["C", 0.6667, 0.1667, 0.3823], ["C", 0.8333, 0.5, 0.3823], ["C", 0.0, 0.8333, 0.3823], ["C", 0.0, 0.3333, 0.3823], ["H", 0.1667, 0.6667, 0.3578], ["H", 0.3333, 0.0, 0.3578], ["H", 0.1667, 0.1667, 0.3578], ["H", 0.3333, 0.5, 0.3578], ["H", 0.5, 0.8333, 0.3578], ["H", 0.5, 0.3333, 0.3578], ["H", 0.6667, 0.6667, 0.3578], ["H", 0.8333, 0.0, 0.3578], ["H", 0.6667, 0.1667, 0.3578], ["H", 0.8333, 0.5, 0.3578], ["H", 0.0, 0.8333, 0.3578], ["H", 0.0, 0.3333, 0.3578], ["Si", 0.0031, 0.5002, 0.9992], ["Si", 0.1691, 0.8332, 0.0012], ["Si", 0.0023, 0.0002, 0.0001], ["Si", 0.1693, 0.3343, 0.9996], ["Si", 0.3361, 0.6661, 0.9996], ["Si", 0.3366, 0.1685, 1.0], ["Si", 0.5014, 0.4979, 0.0005], ["Si", 0.6697, 0.8346, 0.999], ["Si", 0.4997, 0.9993, 0.0003], ["Si", 0.6709, 0.3366, 0.9992], ["Si", 0.8395, 0.6695, 0.9998], ["Si", 0.8351, 0.1675, 0.0003], ["C", 0.1692, 0.6662, 0.0142], ["C", 0.3346, 0.0007, 0.0145], ["C", 0.1691, 0.1678, 0.0138], ["C", 0.3357, 0.5004, 0.0144], ["C", 0.5019, 0.8331, 0.0143], ["C", 0.5031, 0.3336, 0.0147], ["C", 0.6699, 0.6671, 0.0134], ["C", 0.8355, 0.0005, 0.0142], ["C", 0.6671, 0.1676, 0.0139], ["C", 0.8374, 0.5017, 0.0142], ["C", 0.0032, 0.8343, 0.0149], ["C", 0.0022, 0.3342, 0.014], ["Si", 0.1669, 0.6663, 0.0575], ["Si", 0.3336, 0.0002, 0.0577], ["Si", 0.167, 0.167, 0.0573], ["Si", 0.3337, 0.5002, 0.0575], ["Si", 0.5004, 0.8332, 0.0574], ["Si", 0.5007, 0.3334, 0.0576], ["Si", 0.6673, 0.6669, 0.0572], ["Si", 0.8335, 1.0, 0.0574], ["Si", 0.6665, 0.1669, 0.0573], ["Si", 0.834, 0.5003, 0.0574], ["Si", 0.0003, 0.8333, 0.0578], ["Si", 0.0003, 0.3336, 0.0574], ["C", 0.1667, 0.5, 0.0719], ["C", 0.3333, 0.8333, 0.0719], ["C", 0.1667, 1.0, 0.0719], ["C", 0.3333, 0.3333, 0.0719], ["C", 0.5, 0.6667, 0.0719], ["C", 0.5, 0.1667, 0.0719], ["C", 0.6667, 0.5, 0.0719], ["C", 0.8333, 0.8333, 0.0719], ["C", 0.6667, 1.0, 0.0719], ["C", 0.8333, 0.3333, 0.0719], ["C", 0.0, 0.6667, 0.0719], ["C", 0.0, 0.1667, 0.0719], ["Si", 0.1667, 0.5, 0.1152], ["Si", 0.3333, 0.8333, 0.1152], ["Si", 0.1667, 1.0, 0.1152], ["Si", 0.3333, 0.3333, 0.1152], ["Si", 0.5, 0.6667, 0.1152], ["Si", 0.5, 0.1667, 0.1152], ["Si", 0.6667, 0.5, 0.1152], ["Si", 0.8333, 0.8333, 0.1152], ["Si", 0.6667, 1.0, 0.1152], ["Si", 0.8333, 0.3333, 0.1152], ["Si", 0.0, 0.6667, 0.1152], ["Si", 0.0, 0.1667, 0.1152], ["C", 0.1667, 0.6667, 0.1297], ["C", 0.3333, 0.0, 0.1297], ["C", 0.1667, 0.1667, 0.1297], ["C", 0.3333, 0.5, 0.1297], ["C", 0.5, 0.8333, 0.1297], ["C", 0.5, 0.3333, 0.1297], ["C", 0.6667, 0.6667, 0.1297], ["C", 0.8333, 0.0, 0.1297], ["C", 0.6667, 0.1667, 0.1297], ["C", 0.8333, 0.5, 0.1297], ["C", 0.0, 0.8333, 0.1297], ["C", 0.0, 0.3333, 0.1297], ["Si", 0.1667, 0.6667, 0.1729], ["Si", 0.3333, 0.0, 0.1729], ["Si", 0.1667, 0.1667, 0.1729], ["Si", 0.3333, 0.5, 0.1729], ["Si", 0.5, 0.8333, 0.1729], ["Si", 0.5, 0.3333, 0.1729], ["Si", 0.6667, 0.6667, 0.1729], ["Si", 0.8333, 0.0, 0.1729], ["Si", 0.6667, 0.1667, 0.1729], ["Si", 0.8333, 0.5, 0.1729], ["Si", 0.0, 0.8333, 0.1729], ["Si", 0.0, 0.3333, 0.1729], ["C", 1.0, 0.5, 0.1872], ["C", 0.1667, 0.8333, 0.1872], ["C", 0.0, 0.0, 0.1872], ["C", 0.1667, 0.3333, 0.1872], ["C", 0.3333, 0.6667, 0.1872], ["C", 0.3333, 0.1667, 0.1872], ["C", 0.5, 0.5, 0.1872], ["C", 0.6667, 0.8333, 0.1872], ["C", 0.5, 1.0, 0.1872], ["C", 0.6667, 0.3333, 0.1872], ["C", 0.8333, 0.6667, 0.1872], ["C", 0.8333, 0.1667, 0.1872], ["Si", 1.0, 0.5, 0.2305], ["Si", 0.1667, 0.8333, 0.2305], ["Si", 0.0, 0.0, 0.2305], ["Si", 0.1667, 0.3333, 0.2305], ["Si", 0.3333, 0.6667, 0.2305], ["Si", 0.3333, 0.1667, 0.2305], ["Si", 0.5, 0.5, 0.2305], ["Si", 0.6667, 0.8333, 0.2305], ["Si", 0.5, 1.0, 0.2305], ["Si", 0.6667, 0.3333, 0.2305], ["Si", 0.8333, 0.6667, 0.2305], ["Si", 0.8333, 0.1667, 0.2305], ["C", 0.1667, 0.6667, 0.2449], ["C", 0.3333, 0.0, 0.2449], ["C", 0.1667, 0.1667, 0.2449], ["C", 0.3333, 0.5, 0.2449], ["C", 0.5, 0.8333, 0.2449], ["C", 0.5, 0.3333, 0.2449], ["C", 0.6667, 0.6667, 0.2449], ["C", 0.8333, 0.0, 0.2449], ["C", 0.6667, 0.1667, 0.2449], ["C", 0.8333, 0.5, 0.2449], ["C", 0.0, 0.8333, 0.2449], ["C", 0.0, 0.3333, 0.2449], ["H", 0.1667, 0.6667, 0.2694], ["H", 0.3333, 0.0, 0.2694], ["H", 0.1667, 0.1667, 0.2694], ["H", 0.3333, 0.5, 0.2694], ["H", 0.5, 0.8333, 0.2694], ["H", 0.5, 0.3333, 0.2694], ["H", 0.6667, 0.6667, 0.2694], ["H", 0.8333, 0.0, 0.2694], ["H", 0.6667, 0.1667, 0.2694], ["H", 0.8333, 0.5, 0.2694], ["H", 0.0, 0.8333, 0.2694], ["H", 0.0, 0.3333, 0.2694], ["N", 0.8483, 0.514, 0.7228], ["N", 0.5117, 0.5838, 0.8432], ["Nb", 0.1628, 0.5444, 0.802], ["Zr", 0.5289, 0.2067, 0.7545], ["N", 0.4685, 0.3324, 0.7259], ["Zr", 0.7503, 0.5997, 0.8738], ["O", 0.1717, 0.3464, 0.9623], ["O", 0.1756, 0.9221, 0.8487], ["O", 0.2435, 0.274, 0.8367], ["O", 0.9232, 0.579, 0.8493], ["O", 0.2367, 0.6448, 0.842], ["Zr", 0.0197, 0.6891, 0.6889], ["N", 0.8583, 0.146, 0.7856], ["O", 0.8043, 0.1672, 0.6669], ["O", 0.4836, 0.8462, 0.725], ["N", 0.0033, 0.5007, 0.9589], ["O", 0.1689, 0.3491, 0.6651], ["N", 0.3237, 0.5055, 0.7288], ["N", 0.4839, 0.9794, 0.9606], ["Zr", 0.4962, 0.2905, 0.9306], ["O", 0.1499, 0.6829, 0.7241], ["N", 0.6805, 0.355, 0.9597], ["N", 0.3289, 0.6632, 0.9594], ["O", 0.6242, 0.4957, 0.9117], ["O", 0.3691, 0.548, 0.903], ["Nb", 0.8254, 0.8288, 0.6918], ["O", 0.0138, 0.3695, 0.8327], ["Zr", 0.6308, 0.0003, 0.6943], ["Zr", 0.8038, 0.4071, 0.8163], ["Zr", 0.3141, 0.847, 0.7476], ["O", 0.3294, 0.0237, 0.7286], ["N", 0.627, 0.843, 0.7819], ["N", 0.8324, 0.688, 0.6666], ["Nb", 0.3066, 0.3371, 0.7476], ["O", 0.3323, 0.2122, 0.8958], ["O", 0.8136, 0.6799, 0.7876], ["O", 0.0775, 0.3226, 0.8962], ["Zr", 0.6391, 0.0092, 0.8052], ["Zr", 0.105, 0.7231, 0.8707], ["O", 0.7748, 0.0664, 0.8948], ["O", 0.313, 0.6819, 0.7776], ["O", 0.006, 0.988, 0.9631], ["Zr", 0.2251, 0.0203, 0.8061], ["O", 0.9876, 0.3445, 0.7186], ["Nb", 0.5028, 0.3555, 0.683], ["Nb", 0.851, 0.5009, 0.9365], ["O", 0.0549, 0.0446, 0.8003], ["N", 0.642, 0.3462, 0.787], ["Zr", 0.0371, 0.8684, 0.9321], ["O", 0.4142, 0.1566, 0.8363], ["Zr", 0.1603, 0.2058, 0.8784], ["Zr", 0.6736, 0.0078, 0.9369], ["Zr", 0.4702, 0.3788, 0.8179], ["O", 0.3161, 0.6575, 0.6654], ["Zr", 0.1706, 0.4808, 0.9306], ["Zr", 0.1871, 0.4984, 0.6942], ["Nb", 0.3878, 0.0537, 0.8734], ["O", 0.6721, 0.1796, 0.7231], ["Zr", 0.5175, 0.6863, 0.7474], ["N", 0.1717, 0.8672, 0.6673], ["Nb", 0.8226, 0.3649, 0.6982], ["O", 0.4964, 0.4897, 0.9627], ["O", 0.4973, 0.9989, 0.6637], ["N", 0.0092, 0.994, 0.8968], ["O", 0.985, 0.83, 0.7198], ["O", 0.7293, 0.2056, 0.8379], ["O", 0.8614, 0.6779, 0.9618], ["N", 0.6663, 0.8362, 0.9597], ["N", 0.9986, 0.5417, 0.7879], ["O", 0.8354, 0.7908, 0.8465], ["O", 0.6953, 0.7599, 0.8969], ["Nb", 0.8383, 0.9319, 0.8751], ["O", 0.4692, 0.0145, 0.7819], ["O", 0.3501, 0.1765, 0.9627], ["O", 0.6735, 0.7035, 0.7216], ["N", 0.6676, 0.3447, 0.6673], ["O", 0.6708, 0.8505, 0.6659], ["O", 0.6418, 0.8811, 0.8422], ["O", 0.1742, 0.8331, 0.9629], ["O", 0.3486, 0.2184, 0.782], ["O", 0.8015, 0.9934, 0.7177], ["O", 0.1643, 0.367, 0.7835], ["O", 0.1942, 0.6567, 0.9043], ["O", 0.9518, 0.1177, 0.8506], ["Zr", 0.9483, 0.6748, 0.7599], ["Zr", 0.4367, 0.7042, 0.8652], ["N", 0.99, 0.4968, 0.6683], ["O", 0.4951, 0.8304, 0.9108], ["O", 0.6517, 0.4306, 0.8443], ["N", 0.1395, 0.1744, 0.7314], ["Zr", 0.877, 0.2626, 0.8722], ["Nb", 0.3381, 0.8271, 0.9357], ["Nb", 0.0256, 0.2036, 0.809], ["O", 0.8245, 0.1608, 0.963], ["O", 0.4975, 0.5119, 0.6636], ["O", 0.4209, 0.9102, 0.8607], ["N", 0.9361, 0.6825, 0.9044], ["Zr", 0.9445, 0.1639, 0.739], ["O", 0.1537, 0.848, 0.778], ["O", 0.237, 0.9147, 0.9068], ["O", 0.844, 0.3853, 0.9015], ["Zr", 0.6685, 0.7227, 0.8113], ["Zr", 0.5435, 0.6515, 0.9321], ["Zr", 0.1789, 0.0349, 0.6958], ["N", 0.3387, 0.1867, 0.6665], ["N", 0.9919, 0.9988, 0.6698], ["O", 0.4991, 0.5301, 0.7822], ["O", 0.534, 0.1497, 0.9038]]}, "structure_after_r2scan": {"lattice_angstrom": [[9.228, 5.328, 0.0], [-9.228, 5.328, 0.0], [0.0, 0.0, 43.694]], "sites_fractional": [["Si", 0.997, 0.499, 0.6276], ["Si", 0.1671, 0.8408, 0.6279], ["Si", 0.9978, 0.0003, 0.6297], ["Si", 0.1644, 0.3341, 0.6273], ["Si", 0.3283, 0.666, 0.6278], ["Si", 0.3318, 0.169, 0.6263], ["Si", 0.4974, 0.5052, 0.6255], ["Si", 0.6649, 0.836, 0.6271], ["Si", 0.4964, 0.0005, 0.6263], ["Si", 0.6662, 0.3345, 0.6267], ["Si", 0.8327, 0.6699, 0.6266], ["Si", 0.8271, 0.1664, 0.6289], ["C", 0.1638, 0.6691, 0.6137], ["C", 0.333, 0.0033, 0.6123], ["C", 0.1636, 0.1669, 0.6135], ["C", 0.3301, 0.5012, 0.6124], ["C", 0.4969, 0.8325, 0.6133], ["C", 0.4997, 0.337, 0.6127], ["C", 0.6655, 0.6701, 0.6127], ["C", 0.8322, 0.0025, 0.614], ["C", 0.6641, 0.1675, 0.6126], ["C", 0.8321, 0.5015, 0.613], ["C", 0.9991, 0.8364, 0.6127], ["C", 0.9961, 0.3319, 0.6137], ["Si", 0.1658, 0.667, 0.5701], ["Si", 0.333, 0.0004, 0.5694], ["Si", 0.1654, 0.166, 0.57], ["Si", 0.3325, 0.5001, 0.5695], ["Si", 0.4993, 0.8327, 0.5698], ["Si", 0.5, 0.3337, 0.5694], ["Si", 0.6667, 0.6677, 0.5694], ["Si", 0.8336, 0.0007, 0.5703], ["Si", 0.6665, 0.1669, 0.5696], ["Si", 0.8335, 0.5003, 0.5696], ["Si", 1.0, 0.8342, 0.5699], ["Si", 0.9989, 0.3326, 0.5701], ["C", 0.1667, 0.5, 0.5553], ["C", 0.3333, 0.8333, 0.5553], ["C", 0.1667, 1.0, 0.5553], ["C", 0.3333, 0.3333, 0.5553], ["C", 0.5, 0.6667, 0.5553], ["C", 0.5, 0.1667, 0.5553], ["C", 0.6667, 0.5, 0.5553], ["C", 0.8333, 0.8333, 0.5553], ["C", 0.6667, 1.0, 0.5553], ["C", 0.8333, 0.3333, 0.5553], ["C", 0.0, 0.6667, 0.5553], ["C", 0.0, 0.1667, 0.5553], ["Si", 0.1667, 0.5, 0.5119], ["Si", 0.3333, 0.8333, 0.5119], ["Si", 0.1667, 1.0, 0.5119], ["Si", 0.3333, 0.3333, 0.5119], ["Si", 0.5, 0.6667, 0.5119], ["Si", 0.5, 0.1667, 0.5119], ["Si", 0.6667, 0.5, 0.5119], ["Si", 0.8333, 0.8333, 0.5119], ["Si", 0.6667, 1.0, 0.5119], ["Si", 0.8333, 0.3333, 0.5119], ["Si", 0.0, 0.6667, 0.5119], ["Si", 0.0, 0.1667, 0.5119], ["C", 0.1667, 0.6667, 0.4975], ["C", 0.3333, 0.0, 0.4975], ["C", 0.1667, 0.1667, 0.4975], ["C", 0.3333, 0.5, 0.4975], ["C", 0.5, 0.8333, 0.4975], ["C", 0.5, 0.3333, 0.4975], ["C", 0.6667, 0.6667, 0.4975], ["C", 0.8333, 0.0, 0.4975], ["C", 0.6667, 0.1667, 0.4975], ["C", 0.8333, 0.5, 0.4975], ["C", 0.0, 0.8333, 0.4975], ["C", 0.0, 0.3333, 0.4975], ["Si", 0.1667, 0.6667, 0.4543], ["Si", 0.3333, 0.0, 0.4543], ["Si", 0.1667, 0.1667, 0.4543], ["Si", 0.3333, 0.5, 0.4543], ["Si", 0.5, 0.8333, 0.4543], ["Si", 0.5, 0.3333, 0.4543], ["Si", 0.6667, 0.6667, 0.4543], ["Si", 0.8333, 0.0, 0.4543], ["Si", 0.6667, 0.1667, 0.4543], ["Si", 0.8333, 0.5, 0.4543], ["Si", 0.0, 0.8333, 0.4543], ["Si", 0.0, 0.3333, 0.4543], ["C", 1.0, 0.5, 0.44], ["C", 0.1667, 0.8333, 0.44], ["C", 0.0, 0.0, 0.44], ["C", 0.1667, 0.3333, 0.44], ["C", 0.3333, 0.6667, 0.44], ["C", 0.3333, 0.1667, 0.44], ["C", 0.5, 0.5, 0.44], ["C", 0.6667, 0.8333, 0.44], ["C", 0.5, 1.0, 0.44], ["C", 0.6667, 0.3333, 0.44], ["C", 0.8333, 0.6667, 0.44], ["C", 0.8333, 0.1667, 0.44], ["Si", 1.0, 0.5, 0.3967], ["Si", 0.1667, 0.8333, 0.3967], ["Si", 0.0, 0.0, 0.3967], ["Si", 0.1667, 0.3333, 0.3967], ["Si", 0.3333, 0.6667, 0.3967], ["Si", 0.3333, 0.1667, 0.3967], ["Si", 0.5, 0.5, 0.3967], ["Si", 0.6667, 0.8333, 0.3967], ["Si", 0.5, 1.0, 0.3967], ["Si", 0.6667, 0.3333, 0.3967], ["Si", 0.8333, 0.6667, 0.3967], ["Si", 0.8333, 0.1667, 0.3967], ["C", 0.1667, 0.6667, 0.3823], ["C", 0.3333, 0.0, 0.3823], ["C", 0.1667, 0.1667, 0.3823], ["C", 0.3333, 0.5, 0.3823], ["C", 0.5, 0.8333, 0.3823], ["C", 0.5, 0.3333, 0.3823], ["C", 0.6667, 0.6667, 0.3823], ["C", 0.8333, 0.0, 0.3823], ["C", 0.6667, 0.1667, 0.3823], ["C", 0.8333, 0.5, 0.3823], ["C", 0.0, 0.8333, 0.3823], ["C", 0.0, 0.3333, 0.3823], ["H", 0.1667, 0.6667, 0.3578], ["H", 0.3333, 0.0, 0.3578], ["H", 0.1667, 0.1667, 0.3578], ["H", 0.3333, 0.5, 0.3578], ["H", 0.5, 0.8333, 0.3578], ["H", 0.5, 0.3333, 0.3578], ["H", 0.6667, 0.6667, 0.3578], ["H", 0.8333, 0.0, 0.3578], ["H", 0.6667, 0.1667, 0.3578], ["H", 0.8333, 0.5, 0.3578], ["H", 0.0, 0.8333, 0.3578], ["H", 0.0, 0.3333, 0.3578], ["Si", 0.0031, 0.4973, 0.9994], ["Si", 0.1687, 0.8308, 0.0012], ["Si", 0.002, 0.9972, 0.9998], ["Si", 0.1685, 0.3312, 0.9998], ["Si", 0.3354, 0.6632, 0.9997], ["Si", 0.3357, 0.1661, 0.9999], ["Si", 0.5006, 0.4952, 0.0006], ["Si", 0.6691, 0.8322, 0.999], ["Si", 0.4987, 0.9959, 0.0003], ["Si", 0.6695, 0.3325, 0.9994], ["Si", 0.8385, 0.6664, 0.9998], ["Si", 0.8346, 0.1644, 0.0003], ["C", 0.1688, 0.6642, 0.0141], ["C", 0.3338, 0.9987, 0.0144], ["C", 0.1683, 0.1651, 0.0137], ["C", 0.3351, 0.4977, 0.0144], ["C", 0.5013, 0.8306, 0.0143], ["C", 0.5023, 0.3311, 0.0146], ["C", 0.6693, 0.6647, 0.0133], ["C", 0.8357, 0.9982, 0.0141], ["C", 0.6666, 0.1644, 0.0139], ["C", 0.8366, 0.499, 0.014], ["C", 0.0026, 0.8316, 0.0147], ["C", 0.0016, 0.3312, 0.0141], ["Si", 0.1669, 0.6659, 0.0575], ["Si", 0.3334, 0.9999, 0.0577], ["Si", 0.1668, 0.1665, 0.0573], ["Si", 0.3336, 0.4998, 0.0576], ["Si", 0.5001, 0.8327, 0.0574], ["Si", 0.5005, 0.3329, 0.0576], ["Si", 0.6673, 0.6665, 0.0572], ["Si", 0.8336, 0.9995, 0.0573], ["Si", 0.6662, 0.1662, 0.0574], ["Si", 0.8339, 0.4998, 0.0574], ["Si", 0.0003, 0.8329, 0.0577], ["Si", 0.0001, 0.333, 0.0574], ["C", 0.1667, 0.5, 0.0719], ["C", 0.3333, 0.8333, 0.0719], ["C", 0.1667, 1.0, 0.0719], ["C", 0.3333, 0.3333, 0.0719], ["C", 0.5, 0.6667, 0.0719], ["C", 0.5, 0.1667, 0.0719], ["C", 0.6667, 0.5, 0.0719], ["C", 0.8333, 0.8333, 0.0719], ["C", 0.6667, 1.0, 0.0719], ["C", 0.8333, 0.3333, 0.0719], ["C", 0.0, 0.6667, 0.0719], ["C", 0.0, 0.1667, 0.0719], ["Si", 0.1667, 0.5, 0.1152], ["Si", 0.3333, 0.8333, 0.1152], ["Si", 0.1667, 1.0, 0.1152], ["Si", 0.3333, 0.3333, 0.1152], ["Si", 0.5, 0.6667, 0.1152], ["Si", 0.5, 0.1667, 0.1152], ["Si", 0.6667, 0.5, 0.1152], ["Si", 0.8333, 0.8333, 0.1152], ["Si", 0.6667, 1.0, 0.1152], ["Si", 0.8333, 0.3333, 0.1152], ["Si", 0.0, 0.6667, 0.1152], ["Si", 0.0, 0.1667, 0.1152], ["C", 0.1667, 0.6667, 0.1297], ["C", 0.3333, 0.0, 0.1297], ["C", 0.1667, 0.1667, 0.1297], ["C", 0.3333, 0.5, 0.1297], ["C", 0.5, 0.8333, 0.1297], ["C", 0.5, 0.3333, 0.1297], ["C", 0.6667, 0.6667, 0.1297], ["C", 0.8333, 0.0, 0.1297], ["C", 0.6667, 0.1667, 0.1297], ["C", 0.8333, 0.5, 0.1297], ["C", 0.0, 0.8333, 0.1297], ["C", 0.0, 0.3333, 0.1297], ["Si", 0.1667, 0.6667, 0.1729], ["Si", 0.3333, 0.0, 0.1729], ["Si", 0.1667, 0.1667, 0.1729], ["Si", 0.3333, 0.5, 0.1729], ["Si", 0.5, 0.8333, 0.1729], ["Si", 0.5, 0.3333, 0.1729], ["Si", 0.6667, 0.6667, 0.1729], ["Si", 0.8333, 0.0, 0.1729], ["Si", 0.6667, 0.1667, 0.1729], ["Si", 0.8333, 0.5, 0.1729], ["Si", 0.0, 0.8333, 0.1729], ["Si", 0.0, 0.3333, 0.1729], ["C", 1.0, 0.5, 0.1872], ["C", 0.1667, 0.8333, 0.1872], ["C", 0.0, 0.0, 0.1872], ["C", 0.1667, 0.3333, 0.1872], ["C", 0.3333, 0.6667, 0.1872], ["C", 0.3333, 0.1667, 0.1872], ["C", 0.5, 0.5, 0.1872], ["C", 0.6667, 0.8333, 0.1872], ["C", 0.5, 1.0, 0.1872], ["C", 0.6667, 0.3333, 0.1872], ["C", 0.8333, 0.6667, 0.1872], ["C", 0.8333, 0.1667, 0.1872], ["Si", 1.0, 0.5, 0.2305], ["Si", 0.1667, 0.8333, 0.2305], ["Si", 0.0, 0.0, 0.2305], ["Si", 0.1667, 0.3333, 0.2305], ["Si", 0.3333, 0.6667, 0.2305], ["Si", 0.3333, 0.1667, 0.2305], ["Si", 0.5, 0.5, 0.2305], ["Si", 0.6667, 0.8333, 0.2305], ["Si", 0.5, 1.0, 0.2305], ["Si", 0.6667, 0.3333, 0.2305], ["Si", 0.8333, 0.6667, 0.2305], ["Si", 0.8333, 0.1667, 0.2305], ["C", 0.1667, 0.6667, 0.2449], ["C", 0.3333, 0.0, 0.2449], ["C", 0.1667, 0.1667, 0.2449], ["C", 0.3333, 0.5, 0.2449], ["C", 0.5, 0.8333, 0.2449], ["C", 0.5, 0.3333, 0.2449], ["C", 0.6667, 0.6667, 0.2449], ["C", 0.8333, 0.0, 0.2449], ["C", 0.6667, 0.1667, 0.2449], ["C", 0.8333, 0.5, 0.2449], ["C", 0.0, 0.8333, 0.2449], ["C", 0.0, 0.3333, 0.2449], ["H", 0.1667, 0.6667, 0.2694], ["H", 0.3333, 0.0, 0.2694], ["H", 0.1667, 0.1667, 0.2694], ["H", 0.3333, 0.5, 0.2694], ["H", 0.5, 0.8333, 0.2694], ["H", 0.5, 0.3333, 0.2694], ["H", 0.6667, 0.6667, 0.2694], ["H", 0.8333, 0.0, 0.2694], ["H", 0.6667, 0.1667, 0.2694], ["H", 0.8333, 0.5, 0.2694], ["H", 0.0, 0.8333, 0.2694], ["H", 0.0, 0.3333, 0.2694], ["N", 0.847, 0.5051, 0.7223], ["N", 0.4852, 0.5666, 0.8407], ["Nb", 0.1559, 0.5287, 0.8019], ["Zr", 0.5255, 0.1895, 0.7537], ["N", 0.466, 0.3174, 0.7255], ["Zr", 0.7558, 0.5887, 0.8751], ["O", 0.1704, 0.3404, 0.9624], ["O", 0.1751, 0.91, 0.8485], ["O", 0.2334, 0.2436, 0.8351], ["O", 0.9217, 0.5631, 0.8503], ["O", 0.2276, 0.6339, 0.8415], ["Zr", 0.0211, 0.6838, 0.6889], ["N", 0.8524, 0.1334, 0.7856], ["O", 0.8022, 0.161, 0.6665], ["O", 0.4831, 0.8335, 0.7249], ["N", 0.0059, 0.4967, 0.959], ["O", 0.1665, 0.3444, 0.6647], ["N", 0.3262, 0.4935, 0.7274], ["N", 0.4824, 0.9762, 0.9603], ["Zr", 0.494, 0.2786, 0.9303], ["O", 0.1531, 0.6708, 0.7227], ["N", 0.6778, 0.3463, 0.9597], ["N", 0.3294, 0.6577, 0.9593], ["O", 0.6232, 0.4806, 0.9111], ["O", 0.3695, 0.5394, 0.9036], ["Nb", 0.8282, 0.824, 0.6915], ["O", 0.0144, 0.3562, 0.8321], ["Zr", 0.6285, 0.9904, 0.694], ["Zr", 0.7982, 0.3979, 0.8158], ["Zr", 0.3115, 0.8317, 0.748], ["O", 0.3274, 0.008, 0.7282], ["N", 0.6231, 0.8255, 0.7825], ["N", 0.8327, 0.6842, 0.6661], ["Nb", 0.308, 0.3281, 0.7473], ["O", 0.3321, 0.2002, 0.8949], ["O", 0.8029, 0.6569, 0.7883], ["O", 0.0793, 0.3135, 0.8955], ["Zr", 0.6373, 0.9944, 0.8053], ["Zr", 0.106, 0.7121, 0.8707], ["O", 0.7742, 0.0575, 0.8947], ["O", 0.3059, 0.6635, 0.777], ["O", 0.0061, 0.9827, 0.9628], ["Zr", 0.215, 0.0079, 0.8061], ["O", 0.9852, 0.335, 0.7176], ["Nb", 0.5016, 0.3498, 0.6828], ["Nb", 0.85, 0.4911, 0.9375], ["O", 0.0414, 0.0242, 0.799], ["N", 0.6331, 0.3276, 0.787], ["Zr", 0.0353, 0.8601, 0.9325], ["O", 0.4145, 0.1448, 0.8357], ["Zr", 0.157, 0.1904, 0.8781], ["Zr", 0.6733, 0.0055, 0.9371], ["Zr", 0.4632, 0.3608, 0.8166], ["O", 0.3137, 0.6508, 0.6651], ["Zr", 0.1685, 0.4705, 0.9306], ["Zr", 0.1858, 0.4924, 0.694], ["Nb", 0.3889, 0.0422, 0.8725], ["O", 0.67, 0.171, 0.7222], ["Zr", 0.5183, 0.6754, 0.7467], ["N", 0.1698, 0.8605, 0.667], ["Nb", 0.8211, 0.3571, 0.6973], ["O", 0.4969, 0.487, 0.9628], ["O", 0.4973, 0.9937, 0.6636], ["N", 0.0053, 0.9806, 0.896], ["O", 0.9838, 0.8201, 0.72], ["O", 0.7289, 0.1993, 0.8383], ["O", 0.8593, 0.6711, 0.9616], ["N", 0.6649, 0.8336, 0.9596], ["N", 0.9936, 0.5286, 0.7872], ["O", 0.8299, 0.7737, 0.847], ["O", 0.6933, 0.7465, 0.8972], ["Nb", 0.8312, 0.9176, 0.8749], ["O", 0.4716, 0.9984, 0.7806], ["O", 0.3475, 0.1718, 0.9625], ["O", 0.6774, 0.6962, 0.7219], ["N", 0.6658, 0.3404, 0.6668], ["O", 0.6718, 0.8441, 0.6657], ["O", 0.643, 0.8673, 0.8426], ["O", 0.1744, 0.8278, 0.9627], ["O", 0.343, 0.1994, 0.7811], ["O", 0.8026, 0.9883, 0.7173], ["O", 0.1565, 0.3494, 0.7827], ["O", 0.1992, 0.6484, 0.9035], ["O", 0.9467, 0.1047, 0.8505], ["Zr", 0.9411, 0.6647, 0.7598], ["Zr", 0.4245, 0.6876, 0.8651], ["N", 0.9867, 0.492, 0.6678], ["O", 0.4941, 0.8255, 0.9109], ["O", 0.6507, 0.4354, 0.842], ["N", 0.1389, 0.1645, 0.7313], ["Zr", 0.8763, 0.2536, 0.8723], ["Nb", 0.339, 0.821, 0.9359], ["Nb", 0.02, 0.188, 0.8089], ["O", 0.8235, 0.1565, 0.963], ["O", 0.4968, 0.5062, 0.6635], ["O", 0.4222, 0.8999, 0.8589], ["N", 0.9382, 0.6709, 0.905], ["Zr", 0.9456, 0.157, 0.739], ["O", 0.1495, 0.837, 0.7774], ["O", 0.2373, 0.9035, 0.9061], ["O", 0.8452, 0.3767, 0.9025], ["Zr", 0.6597, 0.7043, 0.8126], ["Zr", 0.542, 0.647, 0.9328], ["Zr", 0.1834, 0.0308, 0.6956], ["N", 0.338, 0.1813, 0.6661], ["N", 0.9927, 0.9928, 0.6697], ["O", 0.4877, 0.5069, 0.7807], ["O", 0.5339, 0.1383, 0.9032]]}, "definitions": "The barrier for holes is the channel's valence edge less the insulator's, and that for electrons is the insulator's conduction edge less the channel's. By our own rule, the glass's valence edge passes over one filled level for every 20 anions, which in oxides usually puts it 0.2 to 0.7 eV under the highest, and with nitrogen can put it further. Its conduction edge passes over up to as many empty levels that are spread over fewer than ten atoms.", "run_times": ["r²SCAN and HSE06 on the channel's crystal (8 atoms): 8 s on 16 vCPUs (Intel Xeon).", "melt, quench and vibrations of the glass with PET-MAD, 6 runs (106 atoms): 2,060 to 2,138 s each on 4 vCPUs (AMD EPYC).", "r²SCAN relaxation of the glass in the DFT code, 6 runs (106 atoms): 208 to 1,317 s each on 16 vCPUs (AMD EPYC, Intel Xeon).", "levels of the glass in the DFT code, once with HSE06 and twice with dielectric-dependent PBE0, 6 runs (106 atoms): 224 to 548 s each on 16 vCPUs (AMD EPYC, Intel Xeon).", "melt and quench of the insulator on the channel with PET-MAD, 10 runs (276 atoms): 1,220 to 1,739 s each on 16 vCPUs (AMD EPYC).", "r²SCAN relaxation of the stack in the DFT code, 10 runs (372 atoms): 211 to 527 s each on 16 vCPUs (AMD EPYC, Intel Xeon)."]}